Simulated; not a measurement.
{"formula": "AuSbSe", "space_group": "Pm", "property": "Mössbauer parameters", "of": {"nucleus": "197Au"}, "method": {"name": "r²SCAN", "program": "dft", "known_error": "Those of linear gold(I) were 11 to 38% too small, and those of square-planar gold(III) up to 1.9 mm/s off, most of all where the measured one is near zero."}, "notes": ["Spin–orbit coupling is left out, which can move the gradients at and beside Au and Sb. In our tests it moved some heavy elements' by next to nothing, and Bi's in Bi₂Se₃ by over half.", "Where the asymmetry is near 1, the signs and Vzz's axis say little.", "The line was fitted to shifts from −1.47 to +2.45 mm/s, so one outside that range may be further off."], "caution": "The crystal's structure or ground state is in some doubt; see the notes after the results.", "structure": {"cell": {"a": 4.29, "b": 5.616, "c": 6.338, "beta": 109.63}, "sites": [["Au", "1a", 0, 0, 0], ["Au", "1b", 0.3374, 0.5, 0.6608], ["Sb", "1a", 0.3027, 0, 0.6973], ["Sb", "1b", 0.6336, 0.5, 0.3559], ["Se", "1a", 0.7343, 0, 0.3118], ["Se", "1b", 0.083, 0.5, 0.983]], "relaxed_in": "r²SCAN", "starting_structure": "a calculated one from the Alexandria database"}, "values": {"sites": {"Au1": {"isomer_shift_mm_per_s": null, "quadrupole_splitting_mm_per_s": -2.59, "Vzz_1e21_V_per_m2": -21.7, "asymmetry": 0.9, "Vzz_axis": "along its bonds to Sb and Se"}, "Au2": {"isomer_shift_mm_per_s": null, "quadrupole_splitting_mm_per_s": 2.54, "Vzz_1e21_V_per_m2": 22.4, "asymmetry": 0.66, "Vzz_axis": "at 90° to its shortest bond (to Se)"}}}, "ground_state": {"method": "r²SCAN", "program": "dft", "energy_above_hull_meV_per_atom": 86, "magnetic_order": "none"}, "notes_on_the_results": {"notes": ["The parameters are for atoms at rest. Velocities are for the γ ray of 77.3 keV. The splitting has the sign of eQVzz, for the ground level's tabulated quadrupole moment Q of +547 mb (Stone, IAEA, INDC(NDS)-0833, 2021). A site's number counts its element's sites in the structure's order.", "At Au1 the isomer shift comes out as +1.87 mm/s.", "At Au2 the isomer shift comes out as +2.89 mm/s.", "By Löwdin's projections in the DFT code, Au1's d orbitals hold 9.63 electrons, and dxy + dx²−y² − (dxz + dyz)/2 − dz² is +0.12, with z along the axis of Vzz; Au2's d orbitals hold 9.60 electrons, and dxy + dx²−y² − (dxz + dyz)/2 − dz² is −0.14, with z along the axis of Vzz. These counts move charge from anions to cations, so they compare only between sites with like neighbours, and to about 0.03 electron. A positive imbalance makes Vzz more positive, but uneven p orbitals, which aren't counted, often outweigh it.", "The isomer shift is against a source in Pt, from the density at the nucleus by a straight line that is fitted to the measured shifts of 12 sites. It misses those by nearly a fifth of their range, so the shift isn't given as a value.", "The remaining notes are on the crystal's structure and ground state.", "The crystal lies 86 meV per atom above another structure of this formula, one built by analogy with a form of AuSbTe, in space group C2/c."]}, "run_times": {"this_property": ["r²SCAN single point with electric field gradients (6 atoms, 2,800 k-points): 47 s on 16 vCPUs (Intel Xeon).", "r²SCAN single point with electric field gradients on a coarser k-mesh as a check (6 atoms, 1,296 k-points): 2.4 min on 4 vCPUs (Intel Xeon).", "r²SCAN single point (6 atoms, 648 k-points): 2.0 min on 4 vCPUs (Intel Xeon).", "Together these used 30 vCPU-minutes."]}}